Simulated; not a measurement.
{"formula": "MgIn", "space_group": "P4/mmm", "property": "orbital make-up of the electronic states", "method": {"name": "r²SCAN, with Löwdin's projections of the states", "program": "our DFT code", "known_error": "In our tests on 61 crystals, our DFT code and VASP agreed within 0.05 eV on a centre and 1 point on a share nine times in ten, but another choice of orbitals often changes a share by 10 to 60% of itself, and typically moves a centre by 0.1 eV, or by 0.3 for an early metal's d and 0.7 for a metal's p."}, "notes": ["Our DFT code projects the states on free atoms' orbitals, made orthogonal by Löwdin's method, and our own script averages over energy, so counts and shares are approximate.", "A shell's centre is the mean energy of the middle 80% of its filled states, over all its element's atoms, and its marks are the means around their 10% and 90% points. Its count includes its share of the bonds, so a formally empty shell has one too.", "Energies are from the Fermi level, and states are counted down to −17 eV. A shell may have gaps between its marks, so its centre is a mean and needn't be a level. Weight in a distant band can pull a mark far out, and the centre too.", "Densities of states are of both spins, and are converged to about 5%, except beside narrow peaks and in dips. Those at the Fermi level are averaged over about 0.1 eV, so beside a steep edge they take in its tail.", "The rest of the states lies in shells that aren't named, such as most elements' outer s, or in no orbital, as between the atoms. Most metals' empty p shells aren't projected on, so their neighbours' counts and shares take in part of that weight.", "These states are calculated without spin–orbit coupling, which would split In 5p."], "structure": {"cell": {"a": 3.218, "c": 4.38}, "sites": [["Mg", "1a", 0, 0, 0], ["In", "1d", 0.5, 0.5, 0.5]], "relaxed_in": "r²SCAN", "starting_structure": "a measured one from the Crystallography Open Database"}, "values": {"filled_shells": {"In 5s": {"electrons_per_atom": 1.4, "centre_eV": -5.44, "lower_mark_eV": -8.4, "upper_mark_eV": -1.4}, "In 5p": {"electrons_per_atom": 2.8, "centre_eV": -3.0, "lower_mark_eV": -6.8, "upper_mark_eV": -0.6}}, "states_at_the_fermi_level_per_eV_per_atom": 0.35, "mean_states_per_eV_per_atom_in_ranges_from_the_fermi_level": {"−1.5 to 0 eV": 0.36, "−0.3 to 0 eV": 0.38, "0 to 0.3 eV": 0.36, "0 to 1.5 eV": 0.38}, "shares_at_the_fermi_level_percent": {"In 5p": 59, "In 5s": 14, "the rest": 27}, "states_at_the_fermi_level_per_eV_per_atom_of_its_element": {"In 5s": 0.097, "In 5p": 0.42}}, "ground_state": {"method": "r²SCAN", "program": "our DFT code", "energy_above_hull_meV_per_atom": 0, "magnetic_order": "none"}, "notes_on_the_results": {"notes": ["Within 1.5 eV of the Fermi level the density of states, per eV and atom and averaged over about 0.1 eV, is highest (0.41) at the upper end of that range. Within 1.5 eV of the Fermi level it is lowest (0.34) at −0.65 eV."]}, "run_times": {"this_property": ["Our DFT code, r²SCAN single point with density of states (2 atoms, 968 k-points, 6,000-point k-mesh for the density of states): 12 s on 4 vCPUs (Intel Xeon)."]}}